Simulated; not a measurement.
{"material": "amorphous SiO₂/largely crystalline HfO₂ with an oxide layer of 75% Ba and 25% Ag", "family": "dipole layers between amorphous silica and largely crystalline hafnia", "design": {"dopant": "Ba", "codopant": "Ag", "share": 25}, "added_cations_1e14_per_cm2": {"Ag": 1.81, "Ba": 5.44}, "method": "Learned potentials made this structure. NEP89 quenched the two films, and PET-MAD relaxed them, and then, with every mass set to 25 u, melted the middle of the stack at 5000 K, held it at 3200 K for 4.5 ps, cooled it to 1400 K in 9 ps and then to 100 K, and relaxed it. r²SCAN at 500 eV (PAW, Γ point, dipole correction) then relaxed it for up to 12 steps, towards 0.12 eV/Å. Atoms tagged 0 stayed where the potentials put them, and those tagged 2 moved as one body. The undoped stacks' and crystalline oxides' values were calculated beforehand in the DFT code, with the same PAW files. A threshold shift is the vacuum step of a blank, which is the same stack with a layer of HfO₂, less this stack's.", "check_against_measurements": "This method missed its check: for six elements, differences between mean shifts were 0.32 V off, where 0.25 was allowed and predicting no change gives 0.44. That supports a large change's direction, and not its size. The other quantities are unchecked. No measured shift was compared for Ag. No measured shift was compared for Ba.", "limits": "There is no silicon channel, gate metal or fixed charge, and the layer was put at the interface by hand. The potentials have no explicit long-range electrostatics. PET-MAD's energies favour large dipoles more than r²SCAN's do, so it probably exaggerates differences between layers. The slab's free faces can set its gap. The melt's height is fixed by an assumed volume for each oxide, which the added thickness mostly repeats.", "note": "This is one small glass. Its step scatters from glass to glass by 0.6 to 1.2 V, depending on the layer, so only the mean of many is a prediction. A state's shares are as the DFT code divides it among the atoms, and another division would give other shares.", "zero_of_the_shifts": "The blank only adds HfO₂ to HfO₂, which should shift nothing, yet its vacuum step lies 0.26 ± 0.05 V from that of the stack with no layer, for an unknown cause. So the zero of these shifts is unsure by about that much, and those from the blank were mostly more negative than the measured ones.", "threshold_shift_of_all_cells_V": {"mean": -1.365, "standard_error": 0.095, "cells": 126, "mean_from_the_stack_with_no_layer": -1.102}, "r2SCAN": {"vacuum_step_hafnia_less_silica_eV": -2.885, "slab_gap_eV": 2.326, "highest_filled_state_shares": {"O": 0.94, "Si": 0.04, "Hf": 0.0, "Ba": 0.01, "Ag": 0.01}, "lowest_empty_state_shares": {"O": 0.39, "Si": 0.0, "Hf": 0.61, "Ba": 0.0, "Ag": 0.0}, "threshold_shift_V": 1.714, "largest_force_left_eV_per_angstrom": 0.128, "dopants": {"Ag": {"effective_coordination_number": 3.3, "oxygen_bond_angstrom": 2.309, "share_of_its_oxygens_on_Si": 0.86, "share_of_its_oxygens_on_Hf": 0.14}, "Ba": {"effective_coordination_number": 4.59, "oxygen_bond_angstrom": 2.637, "share_of_its_oxygens_on_Si": 0.8, "share_of_its_oxygens_on_Hf": 0.32}}, "Si_O_Si_bridges": 39, "oxygens_on_one_Si": 18, "O_O_bonds": 0}, "structure_from_the_learned_potentials": {"cell_angstrom": [10.5, 10.5, 29.0], "elements": "O O O O O Si Si O O O O O O O Si O O Si O O O Si Si Si Si O O Si O O O Si O Si O O O O O O O Si O O O Si O Si O O Si Si O O Si O Si O O Si Si O O O Si O Si O O Si O Si Hf Hf Hf Hf Hf O O O O Hf O O Hf O Hf Hf Hf O O O O Hf O Hf O O O O O O O O O O O O O O O Hf Hf O Hf O Hf O O O Hf O Hf O O O O Hf O Hf O Hf Hf Hf O O O O O O O O O Hf Ba O O O Ba O O Ag O Ba Ba O Ag Ba Ba", "tags": "111011110011111000011110100010110000011011011000010000010010110001100001212121212122212122111222111222212211211212212212111122111111212212212211111111111111111", "positions_angstrom": [[6.667, 0.037, 15.626], [2.527, 9.694, 10.49], [2.206, 4.542, 9.776], [6.349, 4.383, 5.528], [6.86, 8.984, 8.938], [8.023, 5.342, 12.838], [1.878, 3.856, 11.245], [8.659, 9.892, 14.071], [3.03, 7.819, 5.881], [0.044, 4.913, 8.259], [9.591, 8.646, 9.889], [9.245, 1.104, 11.538], [1.932, 1.436, 17.069], [5.355, 4.761, 10.667], [7.242, 0.187, 14.079], [4.617, 9.996, 6.049], [5.6, 1.878, 5.535], [1.66, 4.864, 8.315], [2.139, 3.711, 7.283], [7.554, 6.003, 11.431], [1.388, 1.887, 14.551], [7.189, 3.097, 13.101], [2.586, 9.758, 8.902], [7.954, 4.515, 5.793], [6.084, 6.218, 10.625], [3.749, 8.804, 8.23], [10.024, 2.492, 7.214], [2.183, 3.877, 5.662], [8.571, 3.789, 12.524], [4.959, 3.397, 7.608], [1.146, 8.425, 14.482], [10.141, 1.777, 10.408], [3.728, 3.622, 5.232], [8.817, 10.15, 5.929], [9.662, 0.844, 5.197], [1.021, 2.878, 5.067], [1.15, 9.013, 8.227], [8.978, 6.225, 13.72], [6.523, 6.384, 9.063], [2.187, 6.271, 7.72], [1.014, 2.504, 10.924], [4.83, 3.353, 11.164], [5.723, 0.973, 8.007], [2.686, 3.614, 16.236], [3.136, 0.892, 8.376], [6.803, 7.678, 8.08], [1.872, 5.429, 5.254], [10.202, 9.527, 8.711], [5.679, 7.827, 6.911], [4.726, 2.256, 9.978], [5.149, 3.364, 5.98], [10.038, 2.383, 5.586], [9.385, 9.998, 7.43], [8.171, 4.303, 7.408], [5.798, 0.552, 6.425], [5.259, 7.322, 11.365], [9.48, 3.697, 8.156], [8.848, 3.365, 5.047], [0.035, 0.536, 9.411], [4.233, 8.568, 6.716], [2.533, 2.078, 15.616], [9.269, 2.968, 9.584], [7.244, 10.468, 6.046], [8.555, 5.945, 5.276], [9.135, 7.288, 5.996], [3.374, 3.446, 11.854], [4.44, 1.92, 8.432], [8.223, 7.359, 7.354], [0.26, 7.228, 6.173], [1.817, 6.752, 6.209], [8.934, 8.699, 5.194], [2.308, 8.097, 15.55], [0.95, 1.396, 23.517], [5.033, 4.874, 19.888], [3.545, 3.147, 22.432], [10.051, 8.459, 19.727], [8.793, 6.646, 22.409], [3.847, 4.916, 18.239], [2.428, 4.895, 22.137], [8.89, 6.734, 20.282], [7.673, 4.897, 22.124], [2.568, 3.109, 18.293], [4.916, 3.151, 23.906], [7.358, 10.141, 23.942], [6.21, 1.395, 23.528], [9.072, 10.177, 20.323], [3.546, 6.648, 22.43], [7.843, 3.01, 18.336], [8.791, 10.146, 22.408], [2.102, 3.144, 23.953], [3.702, 7.678, 14.877], [1.941, 6.823, 16.612], [0.858, 9.909, 19.073], [6.21, 4.896, 23.526], [10.16, 3.146, 23.884], [0.954, 4.894, 23.519], [1.183, 4.88, 12.22], [6.245, 10.264, 12.925], [9.254, 3.15, 20.217], [4.955, 1.403, 21.947], [4.955, 8.397, 21.945], [7.359, 6.646, 23.94], [2.101, 6.647, 23.946], [1.212, 4.56, 18.686], [7.674, 8.396, 22.121], [10.202, 1.4, 21.927], [9.235, 8.192, 17.975], [6.174, 6.428, 19.574], [10.203, 8.4, 21.929], [3.821, 3.1, 20.209], [4.142, 1.44, 18.14], [6.212, 8.394, 23.524], [7.557, 7.112, 18.175], [7.358, 3.148, 23.942], [0.954, 8.397, 23.517], [0.856, 6.858, 19.652], [3.543, 10.15, 22.429], [4.914, 10.15, 23.901], [3.702, 6.531, 20.322], [2.1, 10.147, 23.95], [2.642, 10.31, 18.289], [6.434, 8.746, 18.681], [5.23, 1.54, 19.855], [4.086, 10.222, 20.151], [10.161, 6.648, 23.883], [4.914, 6.648, 23.905], [3.394, 8.31, 18.53], [4.961, 8.254, 19.798], [1.623, 1.808, 19.504], [2.422, 6.451, 18.496], [7.485, 1.869, 14.084], [10.03, 5.089, 19.748], [8.791, 3.147, 22.409], [10.248, 1.278, 19.745], [2.427, 1.399, 22.134], [10.202, 4.895, 21.931], [6.654, 1.194, 18.51], [2.429, 8.4, 22.136], [4.953, 4.901, 21.946], [9.374, 1.753, 18.013], [10.158, 10.152, 23.883], [7.674, 1.396, 22.131], [6.628, 3.131, 16.726], [5.693, 1.406, 16.6], [0.562, 4.814, 14.484], [2.347, 9.464, 16.519], [4.083, 1.583, 15.402], [6.852, 6.711, 16.465], [4.047, 8.996, 12.564], [5.997, 2.662, 12.091], [6.703, 4.613, 13.678], [9.245, 6.482, 9.693], [6.388, 3.358, 19.797], [10.318, 0.021, 15.92], [4.903, 5.471, 15.477], [8.604, 4.959, 18.323], [7.941, 7.915, 14.962], [7.003, 0.285, 10.42], [0.072, 9.373, 12.154]]}, "structure_after_r2SCAN": {"cell_angstrom": [10.5, 10.5, 29.0], "elements": "O O O O O Si Si O O O O O O O Si O O Si O O O Si Si Si Si O O Si O O O Si O Si O O O O O O O Si O O O Si O Si O O Si Si O O Si O Si O O Si Si O O O Si O Si O O Si O Si Hf Hf Hf Hf Hf O O O O Hf O O Hf O Hf Hf Hf O O O O Hf O Hf O O O O O O O O O O O O O O O Hf Hf O Hf O Hf O O O Hf O Hf O O O O Hf O Hf O Hf Hf Hf O O O O O O O O O Hf Ba O O O Ba O O Ag O Ba Ba O Ag Ba Ba", "tags": "111011110011111000011110100010110000011011011000010000010010110001100001212121212122212122111222111222212211211212212212111122111111212212212211111111111111111", "positions_angstrom": [[6.456, 0.067, 15.551], [2.484, 9.763, 10.426], [2.233, 4.565, 9.768], [6.349, 4.383, 5.528], [6.838, 8.961, 8.983], [8.044, 5.298, 12.737], [1.894, 3.891, 11.236], [8.675, 10.126, 14.13], [3.03, 7.819, 5.881], [0.044, 4.913, 8.259], [9.574, 8.644, 9.874], [9.319, 1.166, 11.59], [2.171, 1.874, 16.825], [5.386, 4.652, 10.524], [7.178, 0.224, 14.074], [4.617, 9.996, 6.049], [5.6, 1.878, 5.535], [1.66, 4.864, 8.315], [2.139, 3.711, 7.283], [7.654, 5.815, 11.254], [1.526, 2.377, 14.36], [7.09, 3.14, 13.121], [2.576, 9.79, 8.838], [7.954, 4.515, 5.793], [6.134, 6.096, 10.571], [3.749, 8.804, 8.23], [10.024, 2.492, 7.214], [2.183, 3.877, 5.662], [8.55, 3.704, 12.621], [4.959, 3.397, 7.608], [1.079, 8.76, 14.435], [10.174, 1.813, 10.414], [3.728, 3.622, 5.232], [8.817, 10.15, 5.929], [9.662, 0.844, 5.197], [1.021, 2.878, 5.067], [1.15, 9.013, 8.227], [8.968, 6.24, 13.587], [6.483, 6.371, 9.014], [2.187, 6.271, 7.72], [1.055, 2.533, 10.881], [4.812, 3.307, 11.121], [5.723, 0.973, 8.007], [2.828, 4.086, 16.019], [3.118, 0.898, 8.294], [6.803, 7.678, 8.08], [1.872, 5.429, 5.254], [10.202, 9.527, 8.711], [5.679, 7.827, 6.911], [4.668, 2.179, 9.973], [5.149, 3.364, 5.98], [10.038, 2.383, 5.586], [9.385, 9.998, 7.43], [8.171, 4.303, 7.408], [5.798, 0.552, 6.425], [5.376, 7.106, 11.503], [9.48, 3.697, 8.156], [8.848, 3.365, 5.047], [-0.001, 0.54, 9.428], [4.233, 8.568, 6.716], [2.715, 2.554, 15.376], [9.264, 2.967, 9.587], [7.244, 10.468, 6.046], [8.555, 5.945, 5.276], [9.135, 7.288, 5.996], [3.382, 3.466, 11.845], [4.426, 1.919, 8.404], [8.223, 7.359, 7.354], [0.26, 7.228, 6.173], [1.817, 6.752, 6.209], [8.934, 8.699, 5.194], [2.369, 8.489, 15.352], [1.207, 1.864, 23.255], [5.273, 5.328, 19.622], [3.802, 3.614, 22.17], [10.264, 8.919, 19.433], [9.05, 7.114, 22.147], [4.08, 5.363, 17.984], [2.686, 5.362, 21.874], [9.113, 7.197, 20.031], [7.93, 5.365, 21.862], [2.808, 3.547, 18.056], [5.173, 3.618, 23.644], [7.615, 10.608, 23.68], [6.467, 1.862, 23.266], [9.31, 10.644, 20.065], [3.803, 7.116, 22.167], [8.058, 3.462, 18.043], [9.048, 10.614, 22.146], [2.359, 3.611, 23.691], [3.687, 8.036, 14.565], [2.08, 7.245, 16.451], [1.067, 10.357, 18.772], [6.467, 5.364, 23.264], [10.417, 3.613, 23.622], [1.212, 5.361, 23.257], [1.191, 4.938, 12.178], [6.366, 10.319, 12.783], [9.488, 3.605, 19.976], [5.212, 1.87, 21.685], [5.212, 8.864, 21.683], [7.616, 7.114, 23.678], [2.358, 7.114, 23.684], [1.456, 4.99, 18.5], [7.932, 8.863, 21.859], [10.459, 1.867, 21.665], [9.439, 8.628, 17.704], [6.408, 6.889, 19.364], [10.46, 8.868, 21.667], [4.062, 3.56, 19.958], [4.397, 1.912, 17.856], [6.469, 8.861, 23.262], [7.759, 7.538, 17.932], [7.615, 3.615, 23.68], [1.211, 8.865, 23.254], [1.066, 7.316, 19.409], [3.8, 10.617, 22.166], [5.171, 10.617, 23.638], [3.931, 6.98, 20.076], [2.357, 10.614, 23.688], [2.865, 10.749, 18.009], [6.674, 9.2, 18.456], [5.481, 1.989, 19.559], [4.324, 10.684, 19.892], [10.418, 7.115, 23.621], [5.171, 7.115, 23.643], [3.624, 8.749, 18.273], [5.189, 8.715, 19.533], [1.875, 2.218, 19.255], [2.643, 6.885, 18.287], [7.22, 1.972, 14.246], [10.256, 5.544, 19.489], [9.048, 3.615, 22.147], [10.487, 1.739, 19.472], [2.684, 1.866, 21.872], [10.46, 5.362, 21.669], [6.904, 1.64, 18.227], [2.686, 8.868, 21.874], [5.21, 5.368, 21.684], [9.638, 2.242, 17.743], [10.415, 10.62, 23.62], [7.931, 1.863, 21.869], [6.899, 3.564, 16.456], [5.916, 1.814, 16.26], [0.614, 5.074, 14.459], [2.533, 9.885, 16.259], [4.276, 2.127, 15.136], [6.936, 7.01, 16.32], [4.196, 9.07, 12.223], [5.976, 2.635, 12.069], [6.64, 4.702, 13.539], [9.296, 6.484, 9.643], [6.616, 3.817, 19.512], [10.501, 0.443, 15.692], [4.958, 5.898, 15.193], [8.848, 5.417, 18.065], [8.174, 8.039, 14.764], [7.162, 0.393, 10.287], [0.111, 9.447, 12.065]]}, "run_times": ["melt and quench of 2 cells with the learned potential PET-MAD, 64 runs (159 atoms): 2,078 to 5,082 s each on 4 vCPUs (AMD EPYC, Intel Xeon).", "r²SCAN relaxation, 126 runs (159 atoms): 127 to 819 s each on 16 vCPUs (AMD EPYC, Intel Xeon).", "HSE06 single point, 4 runs (159 atoms): 568 to 1,014 s each on 16 vCPUs (AMD EPYC, Intel Xeon)."]}